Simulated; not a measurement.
{"material": "amorphous SiO₂/largely crystalline HfO₂ with an oxide layer of 75% Yb and 25% In", "family": "dipole layers between amorphous silica and largely crystalline hafnia", "design": {"dopant": "Yb", "codopant": "In", "share": 25}, "added_cations_1e14_per_cm2": {"In": 1.81, "Yb": 5.44}, "method": "Learned potentials made this structure. NEP89 quenched the two films, and PET-MAD relaxed them, and then, with every mass set to 25 u, melted the middle of the stack at 5000 K, held it at 3200 K for 4.5 ps, cooled it to 1400 K in 9 ps and then to 100 K, and relaxed it. r²SCAN in VASP at 420 eV (PAW, Γ point, dipole correction) then relaxed it for up to 12 steps, towards 0.12 eV/Å. Atoms tagged 0 stayed where the potentials put them, and those tagged 2 moved as one body. A threshold shift is the vacuum step of a blank, which is the same stack with a layer of HfO₂, less this stack's. The learned potential is poor for open 4f shells, so it melted Lu in place of Yb, and only the DFT relaxation tells the two apart. There Yb is trivalent, with its 4f electrons held in the core, so their levels are left out of the gap. Our DFT code has no PAW file of Eu, Gd or Yb with 4f in the core, so VASP calculated these cells. The undoped ones are our DFT code's.", "check_against_measurements": "This method missed its check: for six elements, differences between mean shifts were 0.32 V off, where 0.25 was allowed and predicting no change gives 0.44. That supports a large change's direction, and not its size. The other quantities are unchecked. No measured shift was compared for In. No measured shift was compared for Yb.", "limits": "There is no silicon channel, gate metal or fixed charge, and the layer was put at the interface by hand. The potentials have no explicit long-range electrostatics. PET-MAD's energies favour large dipoles more than r²SCAN's do, so it probably exaggerates differences between layers. The slab's free faces can set its gap. The melt's height is fixed by an assumed volume for each oxide, which the added thickness mostly repeats.", "note": "This is one small glass. Its step scatters from glass to glass by 0.6 to 1.2 V, depending on the layer, so only the mean of many is a prediction. A state's shares are of its weight inside VASP's PAW spheres, and another division would give other shares.", "zero_of_the_shifts": "The blank only adds HfO₂ to HfO₂, which should shift nothing, yet its vacuum step lies 0.26 ± 0.05 V from that of the stack with no layer, for an unknown cause. So the zero of these shifts is unsure by about that much, and those from the blank were mostly more negative than the measured ones. This layer's mean shift is negative from the blank and positive from the stack with no layer, so the calculation doesn't show which way it moves a threshold.", "threshold_shift_of_all_cells_V": {"mean": -0.165, "standard_error": 0.072, "cells": 125, "mean_from_the_stack_with_no_layer": 0.103}, "r2SCAN": {"vacuum_step_hafnia_less_silica_eV": -0.587, "slab_gap_eV": 3.447, "highest_filled_state_shares": {"Si": 0.0, "O": 0.94, "Hf": 0.06, "In": 0.0, "Yb": 0.0}, "lowest_empty_state_shares": {"Si": 0.02, "O": 0.41, "Hf": 0.06, "In": 0.42, "Yb": 0.08}, "threshold_shift_V": -0.806, "largest_force_left_eV_per_angstrom": 0.162, "dopants": {"In": {"effective_coordination_number": 4.32, "oxygen_bond_angstrom": 2.116, "share_of_its_oxygens_on_Si": 0.56, "share_of_its_oxygens_on_Hf": 0.44}, "Yb": {"effective_coordination_number": 5.26, "oxygen_bond_angstrom": 2.202, "share_of_its_oxygens_on_Si": 0.5, "share_of_its_oxygens_on_Hf": 0.54}}, "Si_O_Si_bridges": 41, "oxygens_on_one_Si": 14, "O_O_bonds": 0}, "structure_from_the_learned_potentials": {"cell_angstrom": [10.5, 10.5, 29.0], "elements": "Si O O O O O O O O O Si Si O Si O O O O O Si O O Si Si Si O O Si O O O O O Si Si Si Si O O O Si O Si O O Si O Si O O O O O O O Si Si O O Si O Si Si O O Si O O O O O Si Hf Hf O Hf Hf O O O Hf O Hf O O O O O O O O O O O Hf Hf O O O O O O O O O O O Hf O O O Hf O Hf Hf O Hf O O Hf O Hf Hf O O Hf O O Hf O O Hf Hf O Hf O O O Hf O Hf O O Hf In Yb O Yb O Yb O O O O Yb In Yb O O O O Yb O O", "tags": "01001000000011111010000110011010001111010101011010101011001001100001111011121212221222222221112211222112122112121211121212221112211121211112122111111111111111111111", "positions_angstrom": [[1.001, 0.464, 6.382], [0.584, 8.951, 10.04], [0.733, 9.462, 5.755], [10.414, 1.648, 6.04], [2.623, 10.359, 12.181], [9.079, 9.995, 8.719], [3.467, 5.588, 7.594], [7.79, 6.24, 5.394], [2.524, 7.428, 5.768], [0.857, 7.606, 7.706], [3.625, 1.691, 6.845], [9.263, 5.832, 5.976], [9.587, 0.776, 15.516], [4.28, 8.084, 10.596], [7.053, 4.056, 12.205], [5.965, 4.244, 15.04], [7.798, 6.649, 11.896], [1.061, 4.887, 7.943], [0.809, 1.256, 13.177], [0.24, 6.236, 8.336], [2.949, 3.075, 7.332], [9.174, 3.035, 8.073], [0.988, 7.881, 6.104], [8.182, 5.068, 11.472], [3.649, 3.249, 10.953], [4.939, 6.402, 5.445], [7.831, 2.153, 6.015], [1.554, 1.041, 11.746], [2.78, 7.592, 10.22], [4.55, 7.909, 7.526], [4.616, 2.024, 10.204], [6.599, 3.22, 8.073], [0.977, 0.293, 7.987], [2.572, 4.368, 8.206], [4.969, 3.844, 16.28], [0.123, 10.294, 9.291], [10.404, 7.897, 13.371], [7.549, 8.976, 10.55], [10.41, 6.859, 5.384], [4.525, 7.985, 12.163], [3.802, 6.824, 6.56], [7.724, 2.363, 10.358], [9.294, 2.764, 6.45], [8.106, 4.818, 9.855], [5.089, 1.95, 6.178], [7.847, 8.319, 11.987], [3.045, 4.153, 9.721], [7.906, 3.385, 9.05], [2.339, 2.405, 11.44], [3.947, 0.714, 8.079], [5.988, 1.41, 12.339], [9.305, 6.053, 7.6], [0.466, 0.846, 10.514], [6.349, 5.993, 7.555], [4.249, 9.803, 14.602], [7.175, 2.388, 11.93], [7.565, 9.588, 9.049], [6.233, 4.165, 5.619], [9.334, 8.829, 12.509], [6.339, 5.727, 5.949], [6.504, 0.295, 8.824], [4.935, 0.636, 9.357], [1.215, 7.611, 10.643], [2.498, 0.951, 5.934], [7.126, 8.416, 8.03], [6.422, 2.822, 6.486], [9.533, 4.225, 5.724], [0.351, 6.411, 9.939], [5.429, 7.243, 9.801], [4.152, 4.196, 12.15], [4.56, 9.762, 10.258], [5.906, 7.376, 8.261], [1.917, 3.353, 19.386], [8.614, 2.927, 19.494], [4.669, 2.26, 16.511], [8.822, 7.07, 23.188], [7.318, 5.847, 18.181], [1.818, 8.324, 21.603], [9.266, 6.74, 18.532], [1.821, 0.35, 21.798], [3.571, 9.736, 22.087], [5.32, 8.324, 21.605], [5.444, 8.355, 15.653], [0.074, 5.92, 23.611], [3.571, 3.113, 23.558], [8.821, 5.598, 21.802], [0.071, 8.36, 23.56], [5.319, 3.074, 21.602], [7.067, 3.112, 23.557], [7.07, 8.363, 23.563], [3.572, 0.673, 23.612], [0.622, 8.756, 14.549], [9.178, 1.314, 18.469], [3.634, 4.717, 15.903], [3.571, 4.485, 22.087], [0.071, 9.735, 22.09], [0.846, 2.571, 17.569], [0.797, 5.932, 16.118], [0.072, 3.112, 23.556], [7.07, 0.673, 23.616], [1.821, 3.075, 21.602], [6.955, 7.109, 19.698], [0.058, 9.231, 20.025], [3.572, 5.922, 23.614], [3.499, 7.31, 18.761], [8.82, 8.324, 21.605], [5.323, 0.349, 21.798], [0.142, 0.632, 17.208], [3.569, 2.068, 18.942], [5.32, 5.599, 21.798], [10.496, 3.793, 19.955], [7.07, 9.735, 22.092], [2.011, 0.619, 16.037], [1.822, 7.07, 23.185], [5.274, 3.234, 19.45], [3.599, 4.341, 20.023], [5.268, 8.325, 19.238], [8.82, 0.348, 21.802], [6.948, 9.864, 15.752], [5.322, 1.82, 23.185], [6.122, 6.876, 14.455], [8.821, 1.821, 23.187], [5.32, 7.07, 23.188], [7.069, 5.924, 23.612], [3.708, 9.545, 20.015], [3.545, 0.778, 17.378], [7.041, 4.34, 19.946], [0.072, 0.673, 23.612], [1.822, 1.822, 23.185], [1.752, 4.882, 18.167], [1.803, 0.044, 18.416], [1.955, 8.763, 19.351], [7.069, 4.486, 22.087], [7.076, 9.613, 19.652], [0.072, 4.486, 22.086], [4.963, 9.857, 17.636], [8.67, 4.159, 17.932], [9.184, 9.372, 17.649], [8.784, 8.373, 19.49], [1.824, 5.6, 21.795], [10.455, 4.325, 16.997], [3.567, 8.364, 23.557], [8.82, 3.074, 21.603], [2.596, 6.424, 17.042], [2.147, 10.126, 14.273], [7.31, 0.21, 17.786], [8.368, 1.829, 12.963], [4.476, 5.579, 13.975], [6.93, 9.184, 13.032], [10.064, 2.942, 13.501], [9.478, 6.904, 14.217], [1.002, 7.429, 12.251], [9.582, 3.908, 15.242], [5.61, 4.414, 17.728], [7.848, 5.473, 14.544], [8.126, 0.082, 14.217], [4.896, 10.097, 12.605], [1.326, 7.976, 17.572], [8.169, 6.243, 16.388], [3.675, 7.27, 15.54], [9.498, 4.599, 12.273], [9.935, 7.581, 16.434], [6.716, 1.914, 19.023], [5.962, 7.433, 17.436]]}, "structure_after_r2SCAN": {"cell_angstrom": [10.5, 10.5, 29.0], "elements": "Si O O O O O O O O O Si Si O Si O O O O O Si O O Si Si Si O O Si O O O O O Si Si Si Si O O O Si O Si O O Si O Si O O O O O O O Si Si O O Si O Si Si O O Si O O O O O Si Hf Hf O Hf Hf O O O Hf O Hf O O O O O O O O O O O Hf Hf O O O O O O O O O O O Hf O O O Hf O Hf Hf O Hf O O Hf O Hf Hf O O Hf O O Hf O O Hf Hf O Hf O O O Hf O Hf O O Hf In Yb O Yb O Yb O O O O Yb In Yb O O O O Yb O O", "tags": "01001000000011111010000110011010001111010101011010101011001001100001111011121212221222222221112211222112122112121211121212221112211121211112122111111111111111111111", "positions_angstrom": [[1.001, 0.464, 6.382], [0.606, 8.978, 10.022], [0.733, 9.462, 5.755], [10.414, 1.648, 6.04], [2.648, 10.37, 12.036], [9.079, 9.995, 8.719], [3.467, 5.588, 7.594], [7.79, 6.24, 5.394], [2.524, 7.428, 5.768], [0.857, 7.606, 7.706], [3.625, 1.691, 6.845], [9.263, 5.832, 5.976], [9.526, 0.559, 15.435], [4.284, 8.084, 10.581], [7.049, 4.08, 12.127], [6.038, 4.089, 14.773], [7.788, 6.64, 11.77], [1.061, 4.887, 7.943], [0.702, 1.072, 13.074], [0.24, 6.236, 8.336], [2.949, 3.075, 7.332], [9.174, 3.035, 8.073], [0.988, 7.881, 6.104], [8.179, 5.08, 11.385], [3.599, 3.193, 10.935], [4.939, 6.402, 5.445], [7.831, 2.153, 6.015], [1.519, 1.01, 11.68], [2.799, 7.585, 10.143], [4.55, 7.909, 7.526], [4.546, 1.951, 10.242], [6.599, 3.22, 8.073], [0.977, 0.293, 7.987], [2.572, 4.368, 8.206], [5.007, 3.593, 15.93], [0.108, 10.302, 9.267], [10.374, 7.838, 13.242], [7.546, 8.968, 10.514], [10.41, 6.859, 5.384], [4.472, 8.006, 12.155], [3.802, 6.824, 6.56], [7.738, 2.363, 10.337], [9.294, 2.764, 6.45], [8.099, 4.835, 9.781], [5.089, 1.95, 6.178], [7.807, 8.282, 11.933], [2.999, 4.106, 9.718], [7.906, 3.385, 9.05], [2.249, 2.446, 11.515], [3.947, 0.714, 8.079], [6.069, 1.391, 12.339], [9.305, 6.053, 7.6], [0.447, 0.897, 10.435], [6.349, 5.993, 7.555], [4.149, 9.796, 14.623], [7.228, 2.409, 11.92], [7.565, 9.588, 9.049], [6.233, 4.165, 5.619], [9.301, 8.8, 12.432], [6.339, 5.727, 5.949], [6.504, 0.295, 8.824], [4.933, 0.606, 9.353], [1.245, 7.628, 10.581], [2.498, 0.951, 5.934], [7.126, 8.416, 8.03], [6.422, 2.822, 6.486], [9.533, 4.225, 5.724], [0.344, 6.426, 9.93], [5.433, 7.226, 9.801], [4.173, 4.144, 12.076], [4.584, 9.736, 10.237], [5.906, 7.376, 8.261], [1.925, 3.12, 19.001], [8.586, 2.59, 19.136], [4.778, 1.992, 16.055], [8.814, 6.747, 22.778], [7.254, 5.452, 17.831], [1.81, 8.001, 21.193], [9.497, 6.23, 18.228], [1.813, 0.027, 21.388], [3.562, 9.413, 21.677], [5.312, 8.001, 21.195], [5.472, 8.172, 15.483], [0.066, 5.597, 23.201], [3.562, 2.79, 23.148], [8.813, 5.275, 21.392], [0.063, 8.037, 23.15], [5.311, 2.751, 21.192], [7.059, 2.789, 23.147], [7.062, 8.04, 23.153], [3.564, 0.35, 23.202], [0.57, 8.654, 14.458], [9.262, 0.939, 18.283], [3.674, 4.49, 15.595], [3.563, 4.162, 21.677], [0.063, 9.412, 21.68], [0.752, 2.501, 17.278], [0.848, 5.722, 15.811], [0.063, 2.789, 23.146], [7.062, 0.35, 23.206], [1.813, 2.752, 21.192], [7.03, 6.736, 19.314], [0.064, 8.91, 19.618], [3.563, 5.6, 23.204], [3.511, 7.041, 18.416], [8.812, 8.002, 21.195], [5.315, 0.026, 21.388], [0.256, 0.607, 16.956], [3.56, 1.84, 18.4], [5.312, 5.276, 21.388], [10.465, 3.585, 19.519], [7.062, 9.412, 21.682], [2.015, 0.741, 15.699], [1.814, 6.747, 22.775], [5.264, 2.883, 19.083], [3.626, 4.017, 19.638], [5.276, 8.031, 18.92], [8.812, 0.025, 21.392], [6.919, 9.71, 15.498], [5.313, 1.497, 22.775], [6.232, 6.752, 14.272], [8.812, 1.498, 22.777], [5.312, 6.747, 22.778], [7.061, 5.6, 23.202], [3.718, 9.262, 19.635], [3.645, 0.507, 16.87], [7.004, 4.008, 19.585], [0.063, 0.35, 23.202], [1.814, 1.499, 22.775], [1.769, 4.735, 17.909], [1.882, -0.224, 17.965], [1.962, 8.511, 18.962], [7.061, 4.163, 21.677], [7.09, 9.232, 19.369], [0.064, 4.163, 21.676], [5.008, 9.523, 17.324], [8.506, 3.753, 17.559], [9.029, 8.89, 17.383], [8.819, 7.892, 19.132], [1.815, 5.277, 21.385], [10.353, 4.378, 16.953], [3.559, 8.04, 23.147], [8.812, 2.751, 21.193], [2.626, 6.189, 16.712], [2.063, 10.009, 14.092], [7.424, -0.137, 17.536], [8.455, 1.909, 12.915], [4.565, 5.525, 13.784], [6.862, 9.153, 12.921], [10.251, 2.982, 13.367], [9.47, 6.784, 14.01], [1.046, 7.449, 12.181], [9.628, 3.822, 15.088], [5.597, 4.109, 17.41], [7.914, 5.247, 14.335], [8.116, 0.074, 14.043], [4.886, 10.118, 12.625], [1.386, 7.755, 17.2], [8.262, 5.98, 16.181], [3.725, 7.079, 15.218], [9.487, 4.6, 12.187], [9.99, 7.394, 16.148], [6.733, 1.586, 18.677], [5.943, 7.097, 17.129]]}, "run_times": ["melt and quench of 2 cells with the learned potential PET-MAD, 64 runs (164 atoms): 4,088 to 6,541 s each on 4 vCPUs (AMD EPYC).", "r²SCAN relaxation in VASP, 127 runs (164 atoms): 902 to 9,894 s each on 16 vCPUs (AMD EPYC, Intel Xeon).", "HSE06 single point in VASP, 4 runs (164 atoms): 1,234 to 2,274 s each on 16 vCPUs (AMD EPYC).", "r²SCAN relaxation in VASP, with no result as it passed its time limit: 24,004 s on 16 vCPUs (AMD EPYC)."]}